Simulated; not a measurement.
{"formula": "NH3", "space_group": "P2_13", "property": "orbital make-up of the electronic states", "method": {"name": "r²SCAN+rVV10, with Löwdin's projections of the states", "program": "our DFT code", "known_error": "In our tests on 61 crystals, our DFT code and VASP agreed within 0.05 eV on a centre and 1 point on a share nine times in ten, but another choice of orbitals often changes a share by 10 to 60% of itself, and typically moves a centre by 0.1 eV, or by 0.3 for an early metal's d and 0.7 for a metal's p."}, "notes": ["Our DFT code projects the states on free atoms' orbitals, made orthogonal by Löwdin's method, and our own script averages over energy, so counts and shares are approximate.", "A shell's centre is the mean energy of the middle 80% of its filled states, over all its element's atoms, and its marks are the means around their 10% and 90% points. Its count includes its share of the bonds, so a formally empty shell has one too.", "What a shell has below the lowest energy that is counted, as in the 2s bands of N, O and F, is left out, so its count can be short.", "Energies are from the valence-band top, and states are counted down to −12 eV. A shell may have gaps between its marks, so its centre is a mean and needn't be a level. Weight in a distant band can pull a mark far out, and the centre too.", "The shares of the highest filled and the lowest empty state are means over any states that are degenerate with them. Those within 0.3 eV can differ, since a flatter band nearby can outweigh that state.", "The remaining notes are on the crystal's structure and ground state.", "One of its competing phases is an azide, and r²SCAN makes azides too stable beside N₂. So an azide can seem stable though the real one would release energy by giving off N₂.", "In a crystal of molecules, the gap in r²SCAN+rVV10 was typically 35 to 45% narrower than by G₀W₀ in our tests."], "caution": "Some of these results are doubtful; see the notes after them.", "values": {"filled_shells": {"N 2p": {"electrons_per_atom": 4.4, "centre_eV": -3.43, "lower_mark_eV": -6.0, "upper_mark_eV": -0.2}, "H 1s": {"electrons_per_atom": 0.5, "centre_eV": -5.35, "lower_mark_eV": -6.0, "upper_mark_eV": -4.2}}, "shares_within_0.3_eV_of_the_valence_band_top_percent": {"N 2p": 93, "H 1s": 1, "the rest": 6}, "shares_within_0.3_eV_of_the_conduction_band_bottom_percent": {"H 1s": 57, "N 2p": 2, "the rest": 41}, "shares_of_the_highest_filled_state_percent": {"N 2p": 96, "the rest": 4}, "shares_of_the_lowest_empty_state_percent": {"H 1s": 58, "the rest": 42}}, "structure": {"cell": {"a": 4.889}, "sites": [["N", "4a", 0.0337, 0.0337, 0.0337], ["H", "12b", 0.0218, 0.3593, 0.3665]], "relaxed_in": "r²SCAN+rVV10", "starting_structure": "a calculated one from the Materials Project"}, "ground_state": {"method": "r²SCAN+rVV10", "program": "our DFT code", "energy_above_hull_meV_per_atom": 0, "magnetic_order": "none"}, "notes_on_the_results": {"notes": ["The rest of the states lies in shells that aren't named, such as most elements' outer s, or in no orbital, as between the atoms. At the conduction-band bottom it is so large that the named shells are a poor description."]}, "run_times": {"this_property": ["Our DFT code, r²SCAN+rVV10 single point with density of states (16 atoms, 5×5×5 k-mesh, 12×12×12 k-mesh for the density of states): 6 s on 16 vCPUs (AMD EPYC)."]}}